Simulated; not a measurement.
{"formula": "RhAs3", "space_group": "Im-3", "property": "relaxed structure and ground state", "method": {"name": "r²SCAN+rVV10", "program": "dft", "in_general": "The crystal is relaxed with density functional theory in a plane-wave PAW code, using r²SCAN+rVV10, with spin. That is r²SCAN, a meta-GGA functional, with the nonlocal rVV10 term for dispersion forces. DFT starts from a learned potential's guess (PET-MAD or PET-OMat) where that lies near the starting structure, and from the starting structure too where the guess goes far. A few collinear magnetic orders are tried wherever a moment survives, and the relaxation keeps the starting symmetry unless such an order lowers it. All this is at 0 K, for perfectly ordered crystals, without zero-point energy, spin–orbit coupling or a Hubbard U."}, "values": {"volume_Å3_per_atom": 19.01, "density_g_per_cm3": 7.16, "formation_energy_eV_per_atom": -0.496, "cohesive_energy_eV_per_atom": 4.25, "band_gap_eV": 0.0, "magnetic_order": "none"}, "structure": {"cell": {"a": 8.473}, "sites": [["Rh", "8c", 0.25, 0.25, 0.25], ["As", "24g", 0, 0.1457, 0.3483]], "relaxed_in": "r²SCAN+rVV10", "starting_structure": "a measured one from the Crystallography Open Database", "before_relaxation": {"space_group": "Im-3", "cell": {"a": 8.451}, "sites": [["Rh", "8c", 0.25, 0.25, 0.25], ["As", "24g", 0, 0.1459, 0.3483]]}}, "measured": ["Measured at an unlisted temperature: a = 8.451 Å (Acta Chemica Scandinavica A 28, 99, 1974; COD 9015095). The relaxed volume is 0.8% larger. In the measured cell, the relaxed fractional coordinates put every atom within 0.01 Å of its measured place."], "notes_on_the_results": {"notes": ["Relaxed RhAs₃: space group Im-3, 16 atoms in the primitive cell, 19.01 Å³ per atom, 7.16 g/cm³", "Neighbours: Rh has 6 As at 2.44 Å [RhAs₆ octahedron, angles 84 to 96°]. As has 2 Rh at 2.44 Å and 2 As at 2.47 and 2.57 Å.", "Formation energy: −0.496 eV per atom, from fcc Rh (space group Fm-3m) and grey As (space group R-3m).", "Magnetism: no moments survive from a start with parallel spins.", "Band gap (r²SCAN+rVV10): none, or under 0.05 eV, as the valence and conduction bands touch or nearly do. The density of states at the Fermi level, averaged over about 0.1 eV, is under 0.02 per eV per atom."]}, "run_times": {"this_calculation": ["r²SCAN+rVV10 single point, 2 runs (16 atoms): 5 s (5×5×5 k-mesh, light settings) and 7 s (3×3×3 k-mesh, spin-polarised) on 4 vCPUs (AMD EPYC).", "r²SCAN+rVV10 single point, 2 runs (16 atoms): 9 s (5×5×5 k-mesh, spin-polarised, light settings) and 12 s (7×7×7 k-mesh) on 16 vCPUs (Intel Xeon).", "r²SCAN+rVV10 relaxation (16 atoms, 5×5×5 k-mesh, 4 steps): 9 s on 16 vCPUs (AMD EPYC).", "r²SCAN+rVV10 single point with band energies, 3 runs (16 atoms, 6×6×6 k-mesh): from 7 s (bands at 16 k-points) to 70 s (bands at 151 k-points) on 16 vCPUs, summing to 94 s.", "Together these used 34 vCPU-minutes."]}}